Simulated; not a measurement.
{"formula": "TlBr", "space_group": "Pm-3m", "property": "the gap, split-off energies, and Rashba and valley splittings of an insulator", "method": {"name": "a study of the band edges with spin–orbit coupling, starting from the crystal as relaxed in r²SCAN+rVV10", "program": "dft", "settings": {"functional": "r2SCAN"}, "run_in": "r²SCAN with spin–orbit coupling", "as_run": ["The DFT code calculated the crystal again in r²SCAN with spin–orbit coupling, self-consistently and with no atom moved."], "in_general": "The DFT code finds the band edges self-consistently with spin–orbit coupling, on the ground state's structure. A Rashba or other linear coefficient is half the slope at which the spins' branches part, from where time reversal joins them. In r²SCAN, split-off energies lie typically 5% under the measurements in Carrier and Wei (arXiv:cond-mat/0403409). One giant Rashba splitting matches Sakano's photoemission (arXiv:1205.3005). The gaps are too narrow. The DFT code gives the levels and spins. Our own scripts take their differences and slopes, and take the crystal field out of a split-off energy by Hopfield's model."}, "notes": ["The DFT code calculated the crystal again in r²SCAN with spin–orbit coupling, self-consistently and with no atom moved.", "The crystal has an inversion, which with time reversal keeps every level twofold, so no band's spins are split."], "values": {"band_gap_with_spin–orbit_coupling_in_r²SCAN_in_eV": 1.46, "split-off_energy_of_the_valence_edge_in_r²SCAN_in_eV": null, "spin_splitting_at_the_valence_edge_in_r²SCAN_in_meV": 0, "linear_coefficient_of_the_valence_edge's_spin_splitting_in_r²SCAN_in_eV_Å": 0, "share_of_Rashba's_pattern_in_the_valence_edge's_spins_in_r²SCAN_in_%": 0, "share_of_the_valence_edge's_spins_on_one_axis_in_r²SCAN_in_%": null, "overall_share_of_the_valence_edge's_spins_on_one_axis_in_r²SCAN_in_%": null, "split-off_energy_of_the_conduction_edge_in_r²SCAN_in_eV": null, "spin_splitting_at_the_conduction_edge_in_r²SCAN_in_meV": 0, "linear_coefficient_of_the_conduction_edge's_spin_splitting_in_r²SCAN_in_eV_Å": 0, "share_of_Rashba's_pattern_in_the_conduction_edge's_spins_in_r²SCAN_in_%": 0, "share_of_the_conduction_edge's_spins_on_one_axis_in_r²SCAN_in_%": null, "overall_share_of_the_conduction_edge's_spins_on_one_axis_in_r²SCAN_in_%": null, "valley_splitting_of_the_valence_edge_in_r²SCAN_in_meV": 0}, "structure": {"cell": {"a": 3.946}, "sites": [["Tl", "1a", 0, 0, 0], ["Br", "1b", 0.5, 0.5, 0.5]], "relaxed_in": "r²SCAN+rVV10", "starting_structure": "a measured one from the Crystallography Open Database"}, "notes_on_the_results": {"notes": ["Band gap with the coupling: 1.46 eV, indirect, from X to R, against 2.23 eV without it.", "Without the coupling, the valence edge at X has three levels within 968 meV. With it, the second pair of levels there lies 840 meV lower than the first, and the third 1.23 eV lower. The closest fit to one threefold level has a split-off energy of 509 meV. That doesn't count as a value, since levels so far apart may be unrelated, and fit by chance.", "Without the coupling, the conduction edge isn't a threefold level that lies clear of the other bands, so it gets no split-off energy."]}, "run_times": {"this_calculation": ["r²SCAN single point, 2 runs (2 atoms): 1 s (128 k-points) and 1 s (686 k-points) on 4 vCPUs (Intel Xeon).", "r²SCAN single point with band energies, 2 runs (2 atoms, 128 k-points): 1 s (bands at 45 k-points) and 1 s (bands at 6 k-points) on 4 vCPUs (Intel Xeon).", "r²SCAN+SOC single point with band energies (2 atoms, 128 k-points, with a search for the band edges over many further k-points): 7 s on 4 vCPUs (Intel Xeon).", "Together these used 44 vCPU-seconds."]}}